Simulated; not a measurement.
{"formula": "CrRh6Cu", "space_group": "P4/mmm", "property": "Bader charges", "method": {"name": "r²SCAN, with Bader's analysis of the density", "program": "our DFT code", "known_error": "In our tests on over 100 crystals, our DFT code's and VASP's mean charges of an element differed by 0.01 e in the median, and by about 0.3 e at most, in perchlorates, where our DFT code's match a calculation with all the electrons."}, "notes": ["Sites are numbered by element in the order of the structure's list, and are given only where an element's atoms differ by 0.05 e or more.", "A Bader charge is not an oxidation state: in a salt it's usually smaller, and in an alloy it also counts how the atoms share the space.", "Our own script averages the atoms' charges, and gives any maximum of the density on a bond between two like atoms of a non-metal or metalloid to those atoms.", "Electrons between the atoms, as in an electride, count as an atom's unless the density has a maximum there.", "The remaining notes are on the crystal's structure and ground state.", "r²SCAN puts the magnetic metals Cr, Fe and Co too low in energy beside many of their compounds, so one that has been made can seem unstable, most of all where that element is among its competing phases.", "r²SCAN can give a metal moments that are too large, or that the real one lacks, and can choose the wrong order."], "caution": "The crystal's structure or ground state is in some doubt; see the notes after the results.", "values": {"mean_charges_e": {"Cr": 1.05, "Rh": -0.22, "Cu": 0.26}, "charges_of_unlike_sites_e": {"Rh1": -0.29, "Rh2": -0.13, "Rh3": -0.22}, "mean_basin_volumes_Å3": {"Cr": 9.3, "Rh": 14.6, "Cu": 10.5}}, "structure": {"cell": {"a": 3.768, "c": 7.544}, "sites": [["Cr", "1a", 0, 0, 0], ["Rh", "1c", 0.5, 0.5, 0], ["Rh", "1d", 0.5, 0.5, 0.5], ["Rh", "4i", 0, 0.5, 0.2475], ["Cu", "1b", 0, 0, 0.5]], "relaxed_in": "r²SCAN", "starting_structure": "a calculated one from the Alexandria database"}, "ground_state": {"method": "r²SCAN", "program": "our DFT code", "energy_above_hull_meV_per_atom": 31, "magnetic_order": "antiferromagnetic", "kind_of_order_is_decided_in_this_method": false}, "notes_on_the_results": {"notes": ["The remaining notes are on the crystal's structure and ground state.", "The magnetic order is undecided, since the lowest states are too close to rank with confidence."]}, "run_times": {"this_property": ["Our DFT code, r²SCAN single point with Bader charges (16 atoms, 400 k-points, spin-polarised): 51 s on 16 vCPUs (AMD EPYC)."]}}